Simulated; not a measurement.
{"formula": "CaAl3AmO7", "space_group": "P2_1", "property": "orbital make-up of the electronic states", "method": {"name": "r²SCAN, with Löwdin's projections of the states", "program": "our DFT code", "known_error": "In our tests on 61 crystals, our DFT code and VASP agreed within 0.05 eV on a centre and 1 point on a share nine times in ten, but another choice of orbitals often changes a share by 10 to 60% of itself, and typically moves a centre by 0.1 eV, or by 0.3 for an early metal's d and 0.7 for a metal's p."}, "notes": ["Our DFT code projects the states on free atoms' orbitals, made orthogonal by Löwdin's method, and our own script averages over energy, so counts and shares are approximate.", "A shell's centre is the mean energy of the middle 80% of its filled states, over all its element's atoms, and its marks are the means around their 10% and 90% points. Its count includes its share of the bonds, so a formally empty shell has one too.", "What a shell has below the lowest energy that is counted, as in the 2s bands of N, O and F, is left out, so its count can be short.", "Energies are from the valence-band top, and states are counted down to −12 eV. A shell may have gaps between its marks, so its centre is a mean and needn't be a level. Weight in a distant band can pull a mark far out, and the centre too.", "In reality the 5f states of Am are much changed by spin–orbit coupling and by correlation, which are left out, so their figures are only a rough guide.", "The shares of the highest filled and the lowest empty state are means over any states that are degenerate with them. Those within 0.3 eV can differ, since a flatter band nearby can outweigh that state.", "The rest of the states lies in shells that aren't named, such as most elements' outer s, or in no orbital, as between the atoms. Most metals' empty p shells aren't projected on, so their neighbours' counts and shares take in part of that weight.", "The empty d shell of Ca is projected on for the shares, and not for the counts.", "The d shells of Ca and Am are wide enough to take in part of the neighbours' states, so their weight in the filled states can be too high.", "The remaining notes are on the crystal's structure and ground state.", "Nearly all the compounds of Am from which the hull is built are copies of like elements' compounds, so a missing competing phase is likelier than usual.", "A partly filled 5f shell has several states in r²SCAN, and a calculation can end in one that is up to 0.1 eV per atom above the lowest, with another gap and another ranking of the magnetic orders. In our tests against measurement, r²SCAN bound trivalent americium too weakly, by about 0.8 eV for each Am atom, and tetravalent by 0.4. So it can make americium divalent where it really isn't.", "The ground state's moments on americium are the spins alone, without the orbital moments that spin–orbit coupling brings. In trivalent americium, the usual kind, the orbital moment cancels the spin, so americium may really have no moment.", "r²SCAN puts the filled 5f levels of americium too high and the empty ones too low, so the real gap may be much wider than r²SCAN's, as it was by 1.5 to 2 eV in our tests of three dioxides.", "With spin–orbit coupling a gap in r²SCAN is usually too narrow, so it needn't be nearer the real one than the gap without.", "r²SCAN can choose the wrong magnetic order, or give one to a crystal that really has none."], "caution": "The crystal's structure or ground state is in some doubt; see the notes after the results.", "values": {"filled_shells": {"Al 3p": {"electrons_per_atom": 0.7, "centre_eV": -4.83, "lower_mark_eV": -6.1, "upper_mark_eV": -3.3}, "Am 6d": {"electrons_per_atom": 1.1, "centre_eV": -4.21, "lower_mark_eV": -6.1, "upper_mark_eV": -2.7}, "Am 5f": {"electrons_per_atom": 6.2, "centre_eV": -0.48, "lower_mark_eV": -2.1, "upper_mark_eV": -0.1}, "O 2p": {"electrons_per_atom": 5.2, "centre_eV": -3.79, "lower_mark_eV": -5.9, "upper_mark_eV": -2.4}}, "shares_within_0.3_eV_of_the_valence_band_top_percent": {"Am 5f": 92, "O 2p": 6, "the rest": 1}, "shares_within_0.3_eV_of_the_conduction_band_bottom_percent": {"Am 5f": 90, "O 2p": 7, "Am 6d": 2, "the rest": 1}, "shares_of_the_highest_filled_state_percent": {"Am 5f": 87, "O 2p": 11, "Am 6d": 1, "the rest": 1}, "shares_of_the_lowest_empty_state_percent": {"Am 5f": 91, "O 2p": 5, "Am 6d": 1, "the rest": 2}, "other_spins_edge_below_the_valence_band_top_eV": 2.02, "other_spins_edge_above_the_conduction_band_bottom_eV": 2.23, "top_and_bottom_have_opposite_spins": false}, "structure": {"cell": {"a": 5.119, "b": 7.744, "c": 7.752, "beta": 89.94}, "sites": [["Ca", "2a", 0.0231, 0, 0.4214], ["Al", "2a", 0.4566, 0.486, 0.8895], ["Al", "2a", 0.4641, 0.1985, 0.6029], ["Al", "2a", 0.4981, 0.3415, 0.2418], ["Am", "2a", 0.0047, 0.6807, 0.0933], ["O", "2a", 0.1978, 0.6972, 0.3814], ["O", "2a", 0.2048, 0.9794, 0.1009], ["O", "2a", 0.2886, 0.4204, 0.0797], ["O", "2a", 0.3064, 0.6874, 0.8615], ["O", "2a", 0.307, 0.0086, 0.676], ["O", "2a", 0.3161, 0.3554, 0.7331], ["O", "2a", 0.3215, 0.2349, 0.4016]], "relaxed_in": "r²SCAN", "starting_structure": "a guess, made by putting other elements into another crystal's structure, with its cell estimated from like compounds, by learned potentials and a fit to DFT's volumes"}, "ground_state": {"method": "r²SCAN", "program": "our DFT code", "energy_above_hull_meV_per_atom": 20, "magnetic_order": "ferromagnetic", "kind_of_order_is_decided_in_this_method": false}, "notes_on_the_results": {"notes": ["The remaining notes are on the crystal's structure and ground state.", "The magnetic order is undecided, since the lowest states are too close to rank with confidence."]}, "run_times": {"this_property": ["Our DFT code, r²SCAN single point with density of states, 2 runs (24 atoms, 96 k-points, 539-point k-mesh for the density of states, spin-polarised): 2.1 to 6.3 min each on 16 vCPUs.", "Of these, the runs added for the analysis of the shells (methods run: r²SCAN) used 34 vCPU-minutes.", "Of these, the runs added for the analysis of the band edges (methods run: r²SCAN) used 1.7 vCPU-hours.", "A calculation may also rest on runs that weren't added for it."]}}